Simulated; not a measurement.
{"formula": "MgW2Rh9", "space_group": "P4/mmm", "property": "optical response and colour of a metal", "method": {"name": "r²SCAN", "program": "dft", "known_error": "In our tests on 21 metals, its reflectance near 633 nm missed the measured one by 4 percentage points in the median, but by 19 to 28 in copper, TiN and AuAl₂, and in an earlier test by 38 in VN."}, "notes": ["The spectrum is that of independent particles, without local fields or spin–orbit coupling. The free electrons' damping isn't calculated, but taken as 0.1 eV. The transitions between bands are smeared by 0.1 eV, and their lifetimes, which would smooth peaks and dips, are left out.", "A reflectance is a flat surface's at normal incidence, and the colour is that of its mirror reflection in daylight. They and ε are means over polarisations. The film is free-standing and has that mean ε, and the sunlight is AM1.5G. The sphere is far smaller than the wavelength, and a value for a range is a mean over photon energy. The dip is the lowest clear local minimum from 390 to 750 nm, and its place is only rough.", "The lowest plasmon is taken as the first energy at which ε₁ rises through zero with an ε₂ under 2, or under 5 if that zero is sharp."], "structure": {"cell": {"a": 3.843, "c": 11.507}, "sites": [["Mg", "1a", 0, 0, 0], ["W", "2g", 0, 0, 0.3271], ["Rh", "1c", 0.5, 0.5, 0], ["Rh", "2e", 0, 0.5, 0.5], ["Rh", "2h", 0.5, 0.5, 0.3372], ["Rh", "4i", 0, 0.5, 0.174]], "relaxed_in": "r²SCAN", "starting_structure": "a calculated one from the Alexandria database"}, "values": {"unscreened_plasma_energy_of_free_electrons_eV": 5.03, "least_unscreened_plasma_energy_over_polarisations_eV": 4.23, "polarisation_of_plasmon_and_onset": "across c", "lowest_plasmon_eV": null, "interband_onset_eV": null, "reflectance_percent": {"450 nm": 71, "550 nm": 66, "633 nm": 64, "650 nm": 65}, "permittivity_at_633_nm": {"ε1": 2.2, "ε2": 42}, "dip_in_reflectance": {"wavelength_nm": 610, "reflectance_percent": 64}, "interband_ε2": {"0.5 eV": 47, "0.75 eV": 51, "1 eV": 61, "1.25 eV": 57, "1.5 eV": 52, "2 eV": 42, "3 eV": 26, "5 eV": 7.4}, "colour_CIELAB": {"L*": 85, "a*": -1, "b*": -4, "C*": 4}, "sunlight_absorbed_by_an_opaque_piece_percent": 32, "daylight_through_a_10_nm_film_percent": 8, "width_of_hyperbolic_range_eV": 0.0, "absorption_of_a_small_sphere_in_water_um2_per_um3": {"400 to 700 nm": 6.6, "700 to 1350 nm": 2.6}, "mean_interband_ε2_from_800_to_2500_nm": 54}, "ground_state": {"method": "r²SCAN", "program": "dft", "energy_above_hull_meV_per_atom": 6, "magnetic_order": "none"}, "notes_on_the_results": {"notes": ["The free electrons' plasma energy is 5.03 eV (5.4 across c and 4.2 along c). The plasmon is given for light polarised across c, where the crystal conducts best. That polarisation's ε₁ first rises through zero at 0.67 eV, but with an ε₂ of 51 that is too damped to count as a plasmon. That polarisation has no plasmon up to 24 eV.", "Up to 8 eV, the mean ε₂ of the transitions between bands has a local peak of 62 at 1.0 eV. For light polarised across c, the ε₂ of the transitions between bands is already over 1 at 0.3 eV, the lowest energy that is looked at, so no onset is given.", "At 633 nm, by axis, ε is −0.54 + 43i across c and 7.7 + 41i along c. Depending on the polarisation, it reflects 65% across c and 62% along c, a contrast of 3 points.", "The absorption of a small sphere of it in water has no strong, clear peak between 0.5 and 5 eV, but rises to 57 μm² per μm³ by 5 eV. The sphere's plasmon needs ε₁ near −3.5 and a small ε₂.", "From 1.77 eV to 1.98 eV, ε₁ is negative for one polarisation and positive for another, and that is the widest of several such stretches. But to count as hyperbolic it has to be larger in size than ε₂ in both, and no such range is 0.05 eV wide. Within that stretch it comes nearest at 1.88 eV, where ε is −2.0 + 45i across c and 7.3 + 40i along c."]}, "run_times": {"this_property": ["r²SCAN single point with independent-particle optics (12 atoms, 384 k-points, 192-point k-mesh for the optics, 206 bands, k·p interpolation between the k-points): 2.2 min on 4 vCPUs (AMD EPYC)."]}}